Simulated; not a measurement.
{"formula": "SrYZn10", "space_group": "Pmmm", "property": "orbital make-up of the electronic states", "method": {"name": "r²SCAN, with Löwdin's projections of the states", "program": "our DFT code", "known_error": "In our tests on 61 crystals, our DFT code and VASP agreed within 0.05 eV on a centre and 1 point on a share nine times in ten, but another choice of orbitals often changes a share by 10 to 60% of itself, and typically moves a centre by 0.1 eV, or by 0.3 for an early metal's d and 0.7 for a metal's p."}, "notes": ["Our DFT code projects the states on free atoms' orbitals, made orthogonal by Löwdin's method, and our own script averages over energy, so counts and shares are approximate.", "A shell's centre is the mean energy of the middle 80% of its filled states, over all its element's atoms, and its marks are the means around their 10% and 90% points. Its count includes its share of the bonds, so a formally empty shell has one too.", "In our tests against measurement (in arXiv:1505.05245 and arXiv:2007.11150), r²SCAN put the d states of Zn and Cd 1.6 to 3.2 eV too high.", "Energies are from the Fermi level, and states are counted down to −17 eV. A shell may have gaps between its marks, so its centre is a mean and needn't be a level. Weight in a distant band can pull a mark far out, and the centre too.", "Densities of states are of both spins, and are converged to about 5%, except beside narrow peaks and in dips. Those at the Fermi level are averaged over about 0.1 eV, so beside a steep edge they take in its tail.", "The empty d shell of Sr is projected on for the shares, and not for the counts.", "The d shells of Sr and Y are wide enough to take in part of the neighbours' states, so their weight in the filled states and at the Fermi level can be too high."], "caution": "Some of these results are doubtful; see the notes after them.", "structure": {"cell": {"a": 4.165, "b": 5.376, "c": 9.285}, "sites": [["Sr", "1a", 0, 0, 0], ["Y", "1g", 0, 0.5, 0.5], ["Zn", "1d", 0.5, 0, 0.5], ["Zn", "1f", 0.5, 0.5, 0], ["Zn", "2q", 0, 0, 0.3381], ["Zn", "2r", 0, 0.5, 0.1719], ["Zn", "4v", 0.5, 0.2572, 0.2604]], "relaxed_in": "r²SCAN", "starting_structure": "a guess, made by putting other elements into a known structure and scaling its cell"}, "values": {"filled_shells": {"Y 4d": {"electrons_per_atom": 2.9, "centre_eV": -2.11, "lower_mark_eV": -6.7, "upper_mark_eV": -0.3}, "Zn 3d": {"electrons_per_atom": 10.0, "centre_eV": -7.65, "lower_mark_eV": -8.3, "upper_mark_eV": -7.1}}, "states_at_the_fermi_level_per_eV_per_atom": 0.31, "mean_states_per_eV_per_atom_in_ranges_from_the_fermi_level": {"−1.5 to 0 eV": 0.38, "−0.3 to 0 eV": 0.33, "0 to 0.3 eV": 0.29, "0 to 1.5 eV": 0.27}, "shares_at_the_fermi_level_percent": {"Y 4d": 23, "Sr 4d": 17, "Zn 3d": 2, "the rest": 58}, "states_at_the_fermi_level_per_eV_per_atom_of_its_element": {"Sr 4d": 0.64, "Y 4d": 0.86, "Zn 3d": 0.007}}, "ground_state": {"method": "r²SCAN", "program": "our DFT code", "energy_above_hull_meV_per_atom": 12, "magnetic_order": "none"}, "notes_on_the_results": {"notes": ["Within 1.5 eV of the Fermi level the density of states, per eV and atom and averaged over about 0.1 eV, is highest (0.51) at −0.60 eV. Within 1.5 eV of the Fermi level it is lowest (0.22) at +0.95 eV.", "The rest of the states lies in shells that aren't named, such as most elements' outer s, or in no orbital, as between the atoms. At the Fermi level it is so large that the named shells are a poor description. Most metals' empty p shells aren't projected on, so their neighbours' counts and shares take in part of that weight."]}, "run_times": {"this_property": ["Our DFT code, r²SCAN single point with density of states, 2 runs (12 atoms, 252 k-points, 1,344-point k-mesh for the density of states): 26 s each on 16 vCPUs (AMD EPYC).", "Of these, the runs added for the analysis of the shells (methods run: r²SCAN) used 6.9 vCPU-minutes.", "Of these, the runs added for the analysis of the Fermi level (methods run: r²SCAN) used 6.9 vCPU-minutes.", "A calculation may also rest on runs that weren't added for it."]}}